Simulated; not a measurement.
{"defect": "a regular Si atom, as a place where a carrier may trap itself", "place": "0.1 Å into the amorphous InGaZnO₄ from interface 2, amorphous InGaZnO₄ over amorphous SiO₂", "stack": "amorphous SiO₂ on amorphous InGaZnO₄", "series": ["regular sites of one stack as traps, in a stack of amorphous SiO₂ on amorphous InGaZnO₄"], "model": "The clean cell has 245 atoms and is 11.0 × 11.0 Å in the plane. It repeats 14 Å of amorphous InGaZnO₄ and 12 Å of amorphous SiO₂, with no vacuum. The periodic stack has 14 Å of amorphous InGaZnO₄ and 12 Å of amorphous SiO₂, with two abrupt interfaces and no hydrogen. Both glasses were melted and quenched together, with walls to keep their cations from mixing, on the learned potential NEP89, and then annealed on the learned potential PET-MAD, while a restraint kept the layers from polarising along the normal. This one was chosen from 8 that r²SCAN relaxed, by their energies, gaps, built-in fields and odd coordinations. r²SCAN aged it by keeping whichever of 644 local disturbances lowered it, and relaxed its atoms and its period at a fixed area. The disorder of so small a cell leaves a built-in field of about 0.6 V/nm in the amorphous SiO₂, in r²SCAN. It is one model of many possible local structures.", "method": "Plane-wave PAW DFT in our DFT code, with waves that fade out about a cutoff of 510 eV and end at 561, the one k-point (¼, ¼, ¼) and 0.01 eV of Gaussian smearing. The meta-GGA r²SCAN and the screened hybrid HSE06 each relaxed all the atoms, at a fixed lattice. The learned potential PET-MAD, which knows no charge, relaxed 38 starts near this site and proposed 8 forms. Rough neutral single points, and then the relaxed states' orbitals, suggested which charges could be stable with the Fermi level between about -1.2 and 4.2 eV on HSE06's scale below. No charge past ±4 was tried, nor past ±2 in a cell that differs from the clean one only by an O atom or an added H. r²SCAN relaxed the likeliest forms, and some that were built by rule, with the charge 0 or −1. In each charge that it held, it also relaxed any new form among the lowest two that another learned potential found from those forms and 32 or more distortions. That search had two rounds, whose starts and forms are counted together, repeats included. The second had more and other distortions, and handed up to twice as many forms to r²SCAN. HSE06 relaxed the lowest of them and further starts, with the charge 0 or −1. Each charge's lowest state was then solved again, in every functional, with a free spin and a search for lower electronic states. A charge counts only if it stays at the defect. Its periodic images are removed by this study's own solution of Komsa and Pasquarello's model, with a Gaussian charge and a fitted dipole between layers of calculated permittivity, lined up at the far atoms. As a check, HSE06 relaxed each state again in a cell of twice the area, without that search. A layer's band edges are calculated apart, in the same functional on a k-mesh, and lined up by the potential at its inner atoms. They are the bulk material's, and lack a thin layer's confinement, though a monolayer's are those of the lone sheet. A crystal's have r²SCAN's shift from spin–orbit coupling, which nothing else has, and a glass's lie in the tails of its bands. No energy has vibrations or temperature.", "known_errors": "Against 10 measured levels of dangling bonds at Si and SiC under SiO₂, HSE06 was 0.58 eV off on average (28% of the gap). That failed our check, as it did no better between like cases than predicting no change. On Si its +1/0 levels were on average 0.31 eV too low (28%), and its 0/−1 levels 0.13 eV too high (12%). On SiC those of a C adatom over a second-layer C, which may not be the measured centre, were 2.01 eV too high (62%). Against 46 measured levels of main-group defects in bulk crystals, placed in the middle of such stacks' channels, HSE06 gave a value for 43, and was 0.13 eV off on average (7% of the gap). That missed our marks, but beat predicting no change between like cases. Against 24 measured levels of transition metals placed likewise, HSE06 was 0.18 eV off on average (13% of the gap). That passed our check. Against 9 measured levels in insulators, which are less surely assigned, HSE06 gave a value for 7, and was 0.54 eV off on average (8% of the insulator's calculated gap), mostly too low. That missed our marks, but beat predicting no change between like cases. Against 36 measured valence offsets at insulators, HSE06 was 0.73 eV off on average (36% of their size), mostly too low. That missed our marks, but beat predicting no change between like cases. HSE06's isotropic hyperfine couplings were a median of 22% from 9 measured ones. That missed our marks, but beat predicting no change between like cases. This stack's HSE06 barrier for holes from amorphous InGaZnO₄ into amorphous SiO₂, as a mean over its interfaces, is 0.81 eV (51%) under one laboratory's measurement. A 4×4 k-mesh moved r²SCAN's formation energies of seven defects by up to 0.03 eV (about 1%) in a stack on Si that is 12 Å wide, and a Si vacancy's by 0.18 eV (about 5%) in one of 11 Å. The search for forms had one round unless the method says two, and it can miss a lower one, above all in a glass. After one round, a harder search put some charge over 0.1 eV lower in r²SCAN in 18 of 70 random defects, by 0.55 eV on average (19% of those formation energies) and up to 1.3. After two, a third round did so in 8 of 50 others, by 0.47 eV on average (23% of those formation energies) and up to 1.0. A state with fewer than two unpaired electrons had our DFT code's light search for lower electronic states, and its standard one lowered none of 180 such states. In 139 defects, VASP's r²SCAN levels on the same structures differed by 0.02 eV on average (0.8% of the first layer's HSE06 gap).", "notes": ["The clean stack has this site as it stands, so the formation energies are only those of charging or reshaping it.", "None of the other charges that were tried gave HSE06 a deep level in that range. This cell can't show a shallow level."], "conventions": "Edges, levels and orbitals count from each functional's own valence edge of amorphous InGaZnO₄, where that layer comes nearest to the defect. A formation energy has the Fermi level there. Atoms keep their numbers in the clean stack. The near atoms' places count from the defect's centre, with z across the layers. Each is at its periodic image nearest that, so a bond may cross the cell's edge. An IAO charge is an atom's charge in our DFT code's intrinsic atomic orbitals.", "the_site_in_the_clean_stack_in_HSE06": {"atoms": [{"atom": "Si156", "bonds_angstrom": ["O 1.568", "O 1.619", "O 1.640", "O 1.696"], "bond_angles_degrees": [102.8, 104.1, 109.4, 109.9, 110.1, 120.0], "iao_charge": 1.75}]}, "band_edges_eV": {"HSE06": {"amorphous InGaZnO₄": {"valence": 0.0, "conduction": 2.62}, "amorphous SiO₂": {"valence": -1.16, "conduction": 6.31}}, "HISS": {"amorphous InGaZnO₄": {"valence": 0.0, "conduction": 3.55}, "amorphous SiO₂": {"valence": -1.32, "conduction": 7.22}}, "TASK": {"amorphous InGaZnO₄": {"valence": 0.0, "conduction": 2.47}, "amorphous SiO₂": {"valence": -1.38, "conduction": 7.12}}, "r²SCAN": {"amorphous InGaZnO₄": {"valence": 0.0, "conduction": 1.51}, "amorphous SiO₂": {"valence": -1.17, "conduction": 5.2}}}, "lowest held charges as the Fermi level rises through the gap of amorphous InGaZnO₄": {"HSE06": ["0"], "HISS": ["0"], "TASK": ["0"], "r²SCAN": ["0"]}, "charge_states": [{"charge": "0", "formation_energy_eV": {"HSE06": 0.0, "HISS": 0.0, "r²SCAN": 0.0}, "in_HSE06": {"net_spin_moment_mu_B": 0, "atoms": [{"atom": "Si156", "bonds_angstrom": {"O211": 1.568, "O195": 1.62, "O81": 1.639, "O185": 1.696}, "bond_angles_degrees": [102.8, 104.1, 109.4, 109.8, 110.2, 120.0], "iao_charge": 1.75, "iao_charge_in_the_clean_stack": 1.75}], "largest_move_of_a_host_atom_angstrom": {"within 5 Å": 0.01, "beyond": 0.0}, "included_correction_for_periodic_images_eV": 0.0, "near_atoms_angstrom": {"Si156": [0.0, 0.0, 0.0], "O211": [0.44, 1.47, 0.31], "O195": [0.37, -0.68, -1.43], "O81": [0.68, -1.03, 1.08], "O185": [-1.69, -0.11, 0.09], "Si141": [0.12, -0.62, -3.01], "In23": [-0.7, -2.47, 1.78], "Zn43": [-0.47, 3.08, 0.5], "Ga8": [-3.04, 1.08, 0.63], "Ga6": [2.62, -1.36, 1.83], "O216": [-0.97, 0.52, -3.33], "In34": [-3.12, -1.63, -0.79], "O87": [-2.6, 2.82, 0.32], "O92": [-2.66, -2.62, 1.02], "O115": [2.44, 0.17, 3.03], "O213": [3.84, 0.38, 0.73], "O199": [-1.73, -3.17, -1.6]}}, "change of HSE06's formation energy in a cell of twice the area, eV": 0.0}], "charges_tried_and_not_held": {"HSE06": {"−1": "an electron lay in the stack's own empty states, wholly or in part"}, "r²SCAN": {"−1": "an electron lay in the stack's own empty states, wholly or in part"}}, "run_times": ["r²SCAN relaxation in our DFT code (245 atoms): 102 s on 16 vCPUs (AMD EPYC).", "search of the defect's forms with the learned potential PET-MAD, 2 runs (245 atoms): 126 to 187 s each on 16 vCPUs (Intel Xeon).", "r²SCAN single point with a search for lower states in our DFT code (245 atoms): 126 s on 16 vCPUs (AMD EPYC).", "r²SCAN rough single points on the proposed forms in our DFT code (245 atoms): 130 s on 16 vCPUs (AMD EPYC 9755).", "r²SCAN relaxation in our DFT code, 4 runs (245 atoms): 10 to 15 s each on one H100.", "relaxations with a learned potential, and not DFT, 2 runs (245 atoms): 12 to 15 s each on one shared H100.", "r²SCAN single point with a search for lower states in our DFT code (245 atoms): 13 s on one H100.", "HSE06 relaxation in our DFT code (245 atoms): 22 s on one H200.", "HSE06 single point with a search for lower states in our DFT code (245 atoms): 39 s on one H200.", "HSE06 relaxation in our DFT code, 4 runs (245 to 490 atoms): 15 to 28 s each on one H100.", "HSE06 single point with a search for lower states in our DFT code (245 atoms): 35 s on one H100.", "HISS single point with a search for lower states in our DFT code (245 atoms): 52 s on one H100.", "HISS single point with a search for lower states in our DFT code (245 atoms): 61 s on one H200.", "TASK single point with a search for lower states in our DFT code (245 atoms): 12 s on one H100.", "TASK single point with a search for lower states in our DFT code (245 atoms): 119 s on 16 vCPUs (AMD EPYC)."]}